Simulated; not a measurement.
{"guest": "C", "face": "MnP-type RhSi(011)", "about": "C on the face and between the atoms under it. That bears on whether it gathers at the face of a growing film of RhSi, or is buried in it. The face was cut from the crystal with a = 5.57, b = 3.11, c = 6.39 Å, with Si outermost.", "coverage": "1 C atom in the cell, or 1.3 on each nm²", "method": "Plane-wave PAW DFT in VASP 6.6.1, with its usual datasets at 450 eV. rev-vdW-DF2 made the structures, from the proposals of the learned potential PET-MAD. RPBE, BEEF-vdW and r²SCAN+rVV10 are single points on those, with all lengths scaled to each one's own lattice. The face is an ideal one, in a small cell with no other defect, and energies are electronic unless they say otherwise. The slab is Rh32Si32, 9.8 Å thick with its lowest 20 atoms held, in a cell of 0.79 nm² by 23.6 Å. Its k-mesh is 3×3 for structures and 4×4 shifted for energies, which are extrapolated from a Gaussian smearing of 0.2 eV, and have a dipole correction. The slab's runs have no spin, and each state was tested for a magnet from one start in rev-vdW-DF2. Against rev-vdW-DF2's, lengths are +0.8% in RPBE, +0.5% in BEEF-vdW, -0.5% in r²SCAN+rVV10. A depth is measured from the surface that a ball of radius 4 Å traces as it rolls over the film's nuclei. An atom is on the face where that is negative, shallow down to 2.15 Å, and deep from there to 4.3 Å.", "search": "PET-MAD relaxed 224 starts of the atom, on the face and under it, and found 33 minima that leave the other atoms on their sites. DFT relaxed the lowest few of each zone, and also started in up to three shallow holes where PET-MAD has no minimum. A zone's state is the lowest that ended there. Any structure in which whole planes of the film had slid was set aside, even if lower, since these values are for the unfaulted film. PET-MAD then tried 96 bands between near minima, and 48 pushes of the atom. A top is the highest saddle that DFT converged on the lowest route that was found between two states, and was followed down on both sides. A route may begin at any site on the face whose depth is less than −0.8 Å, since moves along the face are taken to be easier. A lower state or route may exist, and a hop this near the face needn't have the bulk's barrier. Last, as a test, each buried state with a film atom over 0.6 Å off its clean site was shaken at random, by about 0.08 Å an atom, and relaxed again. One such shake can miss an unstable state.", "known_errors": ["Our check against measurements, mostly quoted ones, had only lone atoms in pure metals, with no halogen and only two on a lattice site. It added the interstitials' zero-point energies. For the deepest H's energy against the enthalpy of solution in the bulk, in 14 cases (H), rev-vdW-DF2 was off by a mean 0.11 eV (24% of their mean size), and by 21% in the changes between them, which met our mark. The first figure is 42% in RPBE, 52% in BEEF-vdW and 23% in r²SCAN+rVV10. For the face's state against the deepest, beside the enthalpy of segregation, in 15 cases (C, S, Si and H), rev-vdW-DF2 was off by a mean 0.29 eV (23% of their mean size), and by 56% in the changes between them, which missed our mark. The first figure is 25% in RPBE, 25% in BEEF-vdW and 30% in r²SCAN+rVV10. Those on a lattice site were off by 0.70 eV (50%) and 0.75 eV (79%), against measurements that we had marked beforehand as weak.", "For the barriers against measured ones, most of which are of diffusion in the bulk and were set beside the inner hop's, in 15 cases (C, H, N and O), rev-vdW-DF2 was off by a mean 0.24 eV (18% of their mean size), and by 34% in the changes between them, which missed our mark. The first figure is 17% in RPBE, 19% in BEEF-vdW and 19% in r²SCAN+rVV10.", "In random samples, the differences between a case's states and tops moved by a mean 0.01 eV (1% of their mean size) and at most 0.10 eV, in 174 cases, with two more k-points each way in rev-vdW-DF2. Lone atoms' formation energies then moved by a mean 0.01 eV (1% of their mean size) and at most 0.14 eV, in 171 cases. The Bader charges' grid wasn't tested.", "Our DFT code, a second code with its own datasets, differed on the energies between states and tops by a mean 0.02 eV (1% of their mean size) and at most 0.14 eV, in 122 cases, and in r²SCAN+rVV10 by a mean 0.02 eV (1% of their mean size) and at most 0.15 eV, in 122 cases. It didn't repeat the formation energies.", "On lattice sites, a larger slab moved those differences in rev-vdW-DF2 by a mean 0.11 eV (13% of their mean size) and at most 0.53 eV, in 18 cases, and the formation energies by a mean 0.09 eV (5% of their mean size) and at most 0.59 eV, in 20 cases.", "Between the atoms, a larger slab moved those differences in rev-vdW-DF2 by a mean 0.08 eV (4% of their mean size) and at most 0.37 eV, in 9 cases, and the formation energies by a mean 0.05 eV (4% of their mean size) and at most 0.20 eV, in 9 cases.", "With three times the starts, on the same potential, 1 of 119 states and 1 of 15 tops were new or over 0.05 eV lower."], "states": {"on the face": {"formation_energy_eV": {"from": "CH4 less 2 H2, in the gas", "rev-vdW-DF2": 2.83, "RPBE": 3.14, "BEEF-vdW": 2.9, "r²SCAN+rVV10": 2.98, "range": "0.31 eV, 10% of their mean size", "signs": "agree"}, "in_rev-vdW-DF2": {"depth_Å": -0.96, "height_over_the_clean_face's_outermost_atoms_Å": 0.83, "nearest_neighbours_Å": {"Si": [1.84, 1.85], "Rh": [2.17, 2.18]}, "bader_charge_e": -1.57, "largest_move_of_a_film_atom_Å": 0.3, "strain_energy_of_the_film_without_its_guests_on_the_structures_mesh_eV": 0.58, "wavenumbers_cm-1": "292 480 774", "it_and_its_neighbours_Å": "C 0.00 0.00 0.83; Si -1.52 0.87 0.26; Si 1.59 -0.76 0.27; Rh 0.66 1.35 -0.73; Rh -0.54 -1.16 -0.94"}}, "shallow": {"formation_energy_eV": {"from": "CH4 less 2 H2, in the gas", "rev-vdW-DF2": 3.85, "RPBE": 4.21, "BEEF-vdW": 3.91, "r²SCAN+rVV10": 4.18, "range": "0.36 eV, 9% of their mean size", "signs": "agree"}, "energy_over_that_on_the_face_eV": {"rev-vdW-DF2": 1.02, "RPBE": 1.08, "BEEF-vdW": 1.0, "r²SCAN+rVV10": 1.2, "range": "0.20 eV, 19% of their mean size", "signs": "agree"}, "in_rev-vdW-DF2": {"depth_Å": 0.85, "height_over_the_clean_face's_outermost_atoms_Å": -0.97, "nearest_neighbours_Å": {"Si": [1.85, 1.9, 1.93], "Rh": [1.93, 2.15]}, "bader_charge_e": -1.89, "largest_move_of_a_film_atom_Å": 0.95, "strain_energy_of_the_film_without_its_guests_on_the_structures_mesh_eV": 2.21, "wavenumbers_cm-1": "531 613 762", "it_and_its_neighbours_Å": "C 0.00 0.00 -0.97; Si -0.59 -0.22 -2.71; Si 0.70 -1.18 0.35; Si 1.83 0.38 -1.45; Rh -0.67 1.25 0.35; Rh -1.59 -1.43 -0.74"}}, "deep": {"formation_energy_eV": {"from": "CH4 less 2 H2, in the gas", "rev-vdW-DF2": 3.89, "RPBE": 4.3, "BEEF-vdW": 4.23, "r²SCAN+rVV10": 4.27, "range": "0.41 eV, 10% of their mean size", "signs": "agree"}, "energy_over_that_on_the_face_eV": {"rev-vdW-DF2": 1.06, "RPBE": 1.16, "BEEF-vdW": 1.32, "r²SCAN+rVV10": 1.28, "range": "0.26 eV, 22% of their mean size", "signs": "agree"}, "in_rev-vdW-DF2": {"depth_Å": 3.55, "height_over_the_clean_face's_outermost_atoms_Å": -4.29, "nearest_neighbours_Å": {"Rh": [1.92, 1.93, 2.05], "Si": [1.94, 2.23]}, "bader_charge_e": -1.05, "largest_move_of_a_film_atom_Å": 0.63, "strain_energy_of_the_film_without_its_guests_on_the_structures_mesh_eV": 1.38, "wavenumbers_cm-1": "384 477 778", "it_and_its_neighbours_Å": "C 0.00 0.00 -4.29; Rh 1.13 -0.69 -2.91; Rh -0.32 0.47 -6.14; Si -1.42 -1.31 -4.16; Rh -1.33 1.24 -3.34; Si 2.05 0.00 -5.18"}}}, "barriers": {"rates": "By transition-state theory for one atom, at kT/h over the highest in free energy of the top and the two states, with no tunnelling or count of equivalent paths. Only that atom vibrates, harmonically and as in rev-vdW-DF2, with modes under 50 cm⁻¹ raised to that. At a top it has the two modes across its own motion.", "°C": [200, 300, 400], "from the face to the shallow state": {"route": "PET-MAD's route has 2 saddles, of which DFT tried the highest 2. DFT tried the tops of 3 routes.", "inward": {"barrier_eV": {"rev-vdW-DF2": 1.53, "RPBE": 1.65, "BEEF-vdW": 1.53, "r²SCAN+rVV10": 1.82, "range": "0.29 eV, 18% of their mean size"}, "rev-vdW-DF2_zero_point_change_to_the_top_eV": -0.03, "rev-vdW-DF2_prefactor_at_300_°C_per_s": "6.9e+12", "log10_rate_constant_per_s": {"rev-vdW-DF2": [-3.2, -0.4, 1.6], "RPBE": [-4.5, -1.4, 0.7], "BEEF-vdW": [-3.2, -0.4, 1.6], "r²SCAN+rVV10": [-6.3, -2.9, -0.5], "range": [3.1, 2.5, 2.1]}}, "outward": {"barrier_eV": {"rev-vdW-DF2": 0.51, "RPBE": 0.58, "BEEF-vdW": 0.53, "r²SCAN+rVV10": 0.62, "range": "0.11 eV, 20% of their mean size"}, "rev-vdW-DF2_zero_point_change_to_the_top_eV": -0.05, "rev-vdW-DF2_prefactor_at_300_°C_per_s": "1.1e+13", "log10_rate_constant_per_s": {"rev-vdW-DF2": [8.1, 9.0, 9.6], "RPBE": [7.4, 8.4, 9.2], "BEEF-vdW": [7.9, 8.8, 9.5], "r²SCAN+rVV10": [6.9, 8.0, 8.8], "range": [1.2, 1.0, 0.8]}}, "top_in_rev-vdW-DF2": {"depth_Å": 0.54, "height_over_the_clean_face's_outermost_atoms_Å": -0.74, "nearest_neighbours_Å": {"Si": [1.88, 1.9, 2.04], "Rh": [1.99, 2.18]}, "bader_charge_e": -1.8, "largest_move_of_a_film_atom_Å": 0.9, "strain_energy_of_the_film_without_its_guests_on_the_structures_mesh_eV": 2.21, "wavenumbers_cm-1": "444 646", "it_and_its_neighbours_Å": "C 0.00 0.00 -0.74; Si 0.14 -1.02 0.84; Si 1.48 0.97 -1.42; Rh -1.00 1.62 -0.17; Si -0.93 0.19 -2.55; Rh -1.94 -1.00 -0.73"}, "minima_on_its_two_sides_in_rev-vdW-DF2": {"outer": {"is": "on the face", "depth_Å": -0.67, "eV_against_the_top_on_the_structures_mesh": -1.16}, "inner": {"is": "shallow", "depth_Å": 0.85, "eV_against_the_top_on_the_structures_mesh": -0.5}}}, "from the shallow state to the deep state": {"route": "PET-MAD's route has 6 saddles, of which DFT tried the highest 4. DFT tried the tops of 3 routes.", "inward": {"barrier_eV": {"rev-vdW-DF2": 1.18, "RPBE": 1.2, "BEEF-vdW": 1.25, "r²SCAN+rVV10": 1.31, "range": "0.13 eV, 11% of their mean size"}, "rev-vdW-DF2_zero_point_change_to_the_top_eV": -0.07, "rev-vdW-DF2_prefactor_at_300_°C_per_s": "1.4e+13", "log10_rate_constant_per_s": {"rev-vdW-DF2": [1.2, 3.4, 4.9], "RPBE": [1.0, 3.2, 4.7], "BEEF-vdW": [0.4, 2.7, 4.3], "r²SCAN+rVV10": [-0.2, 2.2, 3.8], "range": [1.4, 1.2, 1.1]}}, "outward": {"barrier_eV": {"rev-vdW-DF2": 1.14, "RPBE": 1.11, "BEEF-vdW": 0.93, "r²SCAN+rVV10": 1.23, "range": "0.30 eV, 27% of their mean size"}, "rev-vdW-DF2_zero_point_change_to_the_top_eV": -0.05, "rev-vdW-DF2_prefactor_at_300_°C_per_s": "1.0e+13", "log10_rate_constant_per_s": {"rev-vdW-DF2": [1.3, 3.4, 4.9], "RPBE": [1.6, 3.7, 5.1], "BEEF-vdW": [3.5, 5.2, 6.4], "r²SCAN+rVV10": [0.4, 2.6, 4.2], "range": [3.1, 2.6, 2.2]}}, "top_in_rev-vdW-DF2": {"depth_Å": 3.9, "height_over_the_clean_face's_outermost_atoms_Å": -4.42, "nearest_neighbours_Å": {"Si": [2.02, 2.07, 2.24, 2.33], "Rh": [2.09, 2.11, 2.19, 2.43]}, "bader_charge_e": -1.38, "largest_move_of_a_film_atom_Å": 0.27, "strain_energy_of_the_film_without_its_guests_on_the_structures_mesh_eV": 0.58, "wavenumbers_cm-1": "372 479", "it_and_its_neighbours_Å": "C 0.00 0.00 -4.42; Si 0.78 -1.59 -5.39; Si -0.58 0.49 -2.49; Rh 1.79 -0.09 -3.33; Rh 0.54 0.83 -6.28; Rh -0.41 -1.85 -3.32; Si 0.74 2.10 -4.17; Si -1.72 1.34 -5.24; Rh -1.55 -1.00 -6.00"}, "minima_on_its_two_sides_in_rev-vdW-DF2": {"outer": {"is": "deep", "depth_Å": 3.57, "eV_against_the_top_on_the_structures_mesh": -0.24}, "inner": {"is": "deep", "depth_Å": 3.91, "eV_against_the_top_on_the_structures_mesh": -0.01}}}}, "doubts": ["Some of these results are doubtful; see the notes after them."], "notes_on_the_results": {"doubts": ["The deep state has a whole plane of the film shifted sideways by 0.4 Å, so its energy may depend on the slab's size.", "The top before the shallow state isn't on PET-MAD's lowest route, which gave none in DFT, so it may be too high. The search hadn't ended after 124 DFT calculations."]}, "run_times": ["rev-vdW-DF2 single points on a crystal at several volumes in VASP (8 atoms): 872 s on 16 vCPUs (AMD EPYC).", "RPBE single points on a crystal at several volumes in VASP (8 atoms): 295 s on 16 vCPUs (AMD EPYC).", "BEEF-vdW single points on a crystal at several volumes in VASP (8 atoms): 846 s on 16 vCPUs (AMD EPYC).", "r²SCAN+rVV10 single points on a crystal at several volumes in VASP (8 atoms): 819 s on 16 vCPUs (AMD EPYC).", "a search with the learned potential PET-MAD, 7 runs (64 to 65 atoms): 23 to 5,342 s each on 16 vCPUs (AMD EPYC, Intel Xeon).", "rev-vdW-DF2 relaxation of a slab in VASP, with the learned potential PET-MAD choosing the steps, 23 runs (64 to 65 atoms): 483 to 3,262 s each on 16 vCPUs (AMD EPYC, Intel Xeon).", "rev-vdW-DF2 single point on a slab in VASP, with Bader's charges by critic2, 7 runs (64 to 65 atoms): 424 to 827 s each on 16 vCPUs (AMD EPYC, Intel Xeon).", "RPBE, BEEF-vdW and r²SCAN+rVV10 single points on a slab in VASP, 6 runs (64 to 65 atoms): 2,163 to 5,338 s each on 16 vCPUs (AMD EPYC).", "rev-vdW-DF2 test for spin in VASP (64 atoms): 1,634 s on 16 vCPUs (AMD EPYC).", "rev-vdW-DF2 test for spin, force constants of a guest, and single point without it in VASP, 5 runs (65 atoms): 1,930 to 13,945 s each on 16 vCPUs (AMD EPYC, Intel Xeon).", "rev-vdW-DF2 search for a saddle in VASP, with the learned potential PET-MAD choosing the steps, 12 runs (65 atoms): 1,112 to 3,190 s each on 16 vCPUs (AMD EPYC, Intel Xeon).", "rev-vdW-DF2 relaxations from a saddle's two sides in VASP, with the learned potential PET-MAD choosing the steps, 5 runs (65 atoms): 1,655 to 4,105 s each on 16 vCPUs (AMD EPYC, Intel Xeon).", "rev-vdW-DF2 band between two minima in VASP, with the learned potential PET-MAD choosing the steps, 4 runs (65 atoms): 1,633 to 29,125 s each on 32 vCPUs (AMD EPYC).", "rev-vdW-DF2 relaxation of a molecule, and its single points in four functionals, in VASP, 2 runs (2 to 5 atoms): 132 to 153 s each on 16 vCPUs (AMD EPYC)."]}